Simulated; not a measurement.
{"material": "amorphous Ti₀.₆Ca₀.₄O₁.₆ on monolayer MoS₂", "family": "amorphous insulators on monolayer channels", "design": {"channel": "MoS2", "host": "Ti", "guest": "Ca", "share": 0.4, "nitrogen": 0}, "what": "one cell of amorphous Ti₀.₆Ca₀.₄O₁.₆", "formula": "Ca16Ti24O64", "method": "Quenched from the melt with the learned potential PET-MAD, which also gave the vibrations, and relaxed with its cell in r²SCAN (our DFT code). The gap with vibrations is from one snapshot, so its difference from the gap at rest is noisy. A gap is at Γ. It passes over one filled level for every 20 anions, and up to as many empty ones that are spread over fewer than ten atoms. The optical permittivity is from r²SCAN in VASP.", "check_against_measurements": {"summary": "This method failed its check, against 20 barriers for holes by photoemission on MoS₂ and WS₂ of one or more layers. A change of insulator was 1.31 eV off (root mean square), where 0.5 was allowed and predicting no change gives 1.28. The values were 1.0 eV off, and the worst, one each of TiO₂ and ZnO, 2.5 eV. Three changes of channel on silica were 0.95 eV off, against 0.57. Six conduction edges by internal photoemission were from 0.4 eV too low to 1.4 eV too high. These figures are from before hydrogen was tethered to the anions in the melt. The channel's gap, which the barrier for electrons subtracts, is unchecked, as are the density, the permittivity and the bonds.", "properties": {}}, "caveats": ["By our own rule, a cell is partly crystallised if its cations' strongest Bragg peak is over half a perfect crystal's. Glassy ones have 0.15 to 0.4 of it, and some lie between.", "The hybrid's gaps of these glasses can miss those of real films by about 2 eV either way. Silica's is 9.9 eV against a measured 8.9 (Afanas'ev and Stesmans, 2000)."], "quench_ps": 13.8, "partly_crystallised": false, "density_g_cm3": 3.282, "optical_permittivity_zz": 3.91, "gap_ev": {"r2scan": 3.755, "hse06": 5.002, "dielectric_dependent_pbe0": 5.83, "dielectric_dependent_pbe0_with_vibrations": 5.429}, "cations": {"Ca": {"anions_around": 6.312, "median_bond_angstrom": 2.394}, "Ti": {"anions_around": 5.125, "median_bond_angstrom": 1.904}}, "largest_force_left_ev_angstrom": 0.024, "structure_from_learned_potential": {"lattice_angstrom": [[11.301, 0.0, 0.0], [0.0, 11.301, 0.0], [0.0, 0.0, 11.301]], "sites_fractional": [["Ca", 0.0796, 0.4004, 0.5033], ["O", 0.2191, 0.6577, 0.8623], ["O", 0.3723, 0.7329, 0.5464], ["Ca", 0.0584, 0.549, 0.785], ["Ti", 0.0195, 0.5613, 0.0775], ["O", 0.1158, 0.4629, 0.9785], ["O", 0.6621, 0.2661, 0.4468], ["Ti", 0.9008, 0.1926, 0.597], ["O", 0.0775, 0.2517, 0.1026], ["O", 0.7781, 0.0792, 0.9776], ["O", 0.2417, 0.5213, 0.4138], ["Ti", 0.2972, 0.0349, 0.0611], ["O", 0.751, 0.6617, 0.224], ["O", 0.0549, 0.9396, 0.8566], ["Ti", 0.7674, 0.8273, 0.5009], ["Ca", 0.9803, 0.9869, 0.3774], ["Ti", 0.2328, 0.9134, 0.4882], ["O", 0.1784, 0.4056, 0.6824], ["Ca", 0.7339, 0.0477, 0.777], ["Ti", 0.7295, 0.9708, 0.0776], ["O", 0.4872, 0.0911, 0.5063], ["Ca", 0.142, 0.0926, 0.7154], ["Ti", 0.7575, 0.4817, 0.2002], ["O", 0.7031, 0.6477, 0.8845], ["O", 0.1527, 0.9871, 0.0951], ["O", 0.3017, 0.1943, 0.0291], ["O", 0.4629, 0.5054, 0.437], ["Ti", 0.048, 0.7282, 0.5633], ["O", 0.6124, 0.4034, 0.8462], ["O", 0.4403, 0.5887, 0.9629], ["O", 0.2219, 0.3015, 0.3275], ["O", 0.8535, 0.1383, 0.4465], ["Ti", 0.9675, 0.894, 0.7306], ["Ca", 0.3403, 0.128, 0.3522], ["O", 0.5988, 0.8458, 0.3992], ["Ti", 0.3247, 0.5857, 0.5463], ["O", 0.8728, 0.3634, 0.5365], ["O", 0.8204, 0.8666, 0.8066], ["Ti", 0.4951, 0.8933, 0.2736], ["Ca", 0.1247, 0.8088, 0.9955], ["O", 0.1258, 0.7977, 0.4234], ["Ca", 0.5417, 0.5951, 0.7803], ["Ti", 0.3184, 0.367, 0.731], ["Ti", 0.0894, 0.3351, 0.2384], ["Ti", 0.1785, 0.2925, 0.9717], ["O", 0.7721, 0.3171, 0.225], ["Ca", 0.1749, 0.6628, 0.2832], ["O", 0.4833, 0.7527, 0.2136], ["O", 0.3331, 0.9338, 0.9289], ["Ti", 0.4249, 0.1211, 0.6514], ["Ti", 0.8291, 0.7321, 0.8975], ["Ca", 0.6654, 0.0672, 0.4099], ["Ti", 0.8091, 0.3106, 0.3804], ["O", 0.3237, 0.9871, 0.6311], ["O", 0.9742, 0.6641, 0.9486], ["O", 0.4807, 0.7997, 0.7687], ["O", 0.0779, 0.4942, 0.2229], ["O", 0.3924, 0.012, 0.1875], ["O", 0.9839, 0.7243, 0.7225], ["O", 0.7776, 0.2354, 0.7155], ["O", 0.9995, 0.7175, 0.1782], ["O", 0.8394, 0.5026, 0.7149], ["O", 0.3679, 0.9133, 0.3929], ["O", 0.6992, 0.9462, 0.5806], ["O", 0.7622, 0.4803, 0.3778], ["O", 0.5928, 0.9078, 0.9769], ["O", 0.9622, 0.5916, 0.5099], ["Ti", 0.8572, 0.7844, 0.2018], ["O", 0.8794, 0.9585, 0.1586], ["O", 0.1268, 0.8812, 0.6324], ["Ti", 0.4839, 0.924, 0.8655], ["Ti", 0.5369, 0.3588, 0.4929], ["O", 0.4461, 0.2972, 0.6107], ["O", 0.9247, 0.0513, 0.6858], ["O", 0.6145, 0.4939, 0.1427], ["O", 0.3116, 0.3956, 0.8964], ["O", 0.7231, 0.6725, 0.5344], ["O", 0.1687, 0.0416, 0.4319], ["O", 0.389, 0.5156, 0.678], ["O", 0.833, 0.8515, 0.3503], ["O", 0.3495, 0.4534, 0.1685], ["O", 0.4524, 0.2989, 0.3552], ["Ca", 0.5969, 0.6437, 0.3618], ["Ti", 0.721, 0.3861, 0.7355], ["O", 0.8771, 0.4949, 0.0869], ["O", 0.1759, 0.6364, 0.6142], ["O", 0.5258, 0.0498, 0.7626], ["O", 0.7832, 0.802, 0.0436], ["Ca", 0.5015, 0.8854, 0.5684], ["O", 0.6462, 0.4476, 0.6015], ["Ca", 0.5973, 0.6861, 0.0598], ["Ca", 0.2757, 0.7909, 0.7333], ["Ti", 0.8157, 0.5277, 0.5481], ["Ca", 0.9854, 0.0828, 0.0124], ["O", 0.9203, 0.8519, 0.5521], ["O", 0.0516, 0.2212, 0.5912], ["O", 0.9787, 0.3047, 0.3421], ["O", 0.2065, 0.653, 0.0902], ["Ca", 0.4906, 0.3946, 0.0202], ["O", 0.3083, 0.1996, 0.7415], ["O", 0.0953, 0.2079, 0.8775], ["Ti", 0.2798, 0.5667, 0.9754], ["Ti", 0.3473, 0.4184, 0.3189], ["O", 0.6299, 0.9875, 0.2112]]}, "structure_after_r2scan": {"lattice_angstrom": [[11.169, 0.15, 0.338], [0.15, 11.194, -0.188], [0.338, -0.188, 11.402]], "sites_fractional": [["Ca", 0.0761, 0.4072, 0.5249], ["O", 0.2247, 0.6539, 0.8422], ["O", 0.3604, 0.7261, 0.549], ["Ca", 0.0544, 0.5536, 0.794], ["Ti", 0.0341, 0.5843, 0.089], ["O", 0.1257, 0.4757, 0.9811], ["O", 0.6713, 0.2509, 0.4438], ["Ti", 0.9053, 0.1779, 0.584], ["O", 0.0786, 0.2824, 0.1168], ["O", 0.7391, 0.1084, 0.9829], ["O", 0.2465, 0.5077, 0.4189], ["Ti", 0.2887, 0.0383, 0.0782], ["O", 0.7563, 0.6572, 0.2385], ["O", 0.0853, 0.9217, 0.8252], ["Ti", 0.7714, 0.8197, 0.4942], ["Ca", 0.0038, 0.9961, 0.3001], ["Ti", 0.2249, 0.9031, 0.4841], ["O", 0.1765, 0.3982, 0.6997], ["Ca", 0.7267, 0.0498, 0.7808], ["Ti", 0.7227, 0.9783, 0.0684], ["O", 0.4916, 0.0771, 0.5099], ["Ca", 0.1257, 0.1072, 0.7354], ["Ti", 0.7711, 0.4728, 0.2016], ["O", 0.705, 0.6632, 0.8745], ["O", 0.1428, 0.9982, 0.1309], ["O", 0.2927, 0.1938, 0.0316], ["O", 0.4664, 0.493, 0.4444], ["Ti", 0.055, 0.7121, 0.5262], ["O", 0.6193, 0.4054, 0.8433], ["O", 0.4445, 0.5919, 0.96], ["O", 0.237, 0.2931, 0.3175], ["O", 0.8747, 0.136, 0.4236], ["Ti", 0.9686, 0.883, 0.726], ["Ca", 0.3403, 0.1201, 0.3654], ["O", 0.5982, 0.8371, 0.3917], ["Ti", 0.3184, 0.5766, 0.5552], ["O", 0.8634, 0.3522, 0.5335], ["O", 0.8359, 0.8967, 0.8421], ["Ti", 0.4933, 0.8841, 0.2752], ["Ca", 0.0978, 0.8398, 0.0086], ["O", 0.1455, 0.7695, 0.4021], ["Ca", 0.5467, 0.5987, 0.7727], ["Ti", 0.3206, 0.3635, 0.738], ["Ti", 0.1096, 0.366, 0.2485], ["Ti", 0.1746, 0.298, 0.9764], ["O", 0.8029, 0.3021, 0.215], ["Ca", 0.2603, 0.6557, 0.2573], ["O", 0.4712, 0.7381, 0.2178], ["O", 0.3222, 0.9355, 0.9432], ["Ti", 0.4175, 0.113, 0.6536], ["Ti", 0.8384, 0.7386, 0.8884], ["Ca", 0.6794, 0.0498, 0.3994], ["Ti", 0.8224, 0.2985, 0.3771], ["O", 0.3056, 0.9882, 0.6263], ["O", 0.9743, 0.6715, 0.9621], ["O", 0.4704, 0.7992, 0.7656], ["O", 0.1034, 0.5263, 0.2268], ["O", 0.3895, 0.0099, 0.1928], ["O", 0.9472, 0.7188, 0.7501], ["O", 0.7816, 0.2243, 0.7083], ["O", 0.9905, 0.7478, 0.1775], ["O", 0.836, 0.4999, 0.703], ["O", 0.3698, 0.9065, 0.3948], ["O", 0.7004, 0.9374, 0.5794], ["O", 0.7539, 0.4677, 0.3756], ["O", 0.5894, 0.9096, 0.9668], ["O", 0.9525, 0.5809, 0.4928], ["Ti", 0.838, 0.7911, 0.2049], ["O", 0.8685, 0.9945, 0.1416], ["O", 0.1203, 0.8475, 0.6115], ["Ti", 0.4754, 0.9223, 0.8681], ["Ti", 0.542, 0.3453, 0.4959], ["O", 0.444, 0.2852, 0.6156], ["O", 0.9282, 0.0383, 0.6713], ["O", 0.6359, 0.4854, 0.1316], ["O", 0.3208, 0.3953, 0.9015], ["O", 0.7092, 0.6678, 0.5304], ["O", 0.1576, 0.0254, 0.4232], ["O", 0.3881, 0.5117, 0.6805], ["O", 0.8338, 0.8803, 0.3497], ["O", 0.3714, 0.4687, 0.1896], ["O", 0.4639, 0.2814, 0.3631], ["Ca", 0.5927, 0.6328, 0.3657], ["Ti", 0.7251, 0.38, 0.7243], ["O", 0.9016, 0.4925, 0.1018], ["O", 0.1528, 0.6113, 0.6092], ["O", 0.5157, 0.0431, 0.7611], ["O", 0.7753, 0.8045, 0.0542], ["Ca", 0.4982, 0.8744, 0.5676], ["O", 0.6408, 0.4412, 0.6019], ["Ca", 0.6023, 0.6801, 0.0556], ["Ca", 0.2592, 0.8146, 0.7434], ["Ti", 0.8064, 0.5237, 0.5404], ["Ca", 0.9078, 0.1864, 0.0566], ["O", 0.9163, 0.8158, 0.5572], ["O", 0.0516, 0.2212, 0.5944], ["O", 0.9923, 0.3367, 0.35], ["O", 0.2035, 0.6743, 0.0745], ["Ca", 0.4978, 0.3984, 0.0159], ["O", 0.3014, 0.1966, 0.7563], ["O", 0.0687, 0.2217, 0.8994], ["Ti", 0.2805, 0.576, 0.9575], ["Ti", 0.3616, 0.4069, 0.3293], ["O", 0.6254, 0.9756, 0.2082]]}, "run_times": ["r²SCAN and HSE06 on the channel in our DFT code, 2 runs (3 to 12 atoms): 8 to 30 s each on 16 vCPUs (AMD EPYC, Intel Xeon).", "melt, quench and vibrations of the glass with PET-MAD, 6 runs (104 atoms): 1,650 to 1,858 s each on 4 vCPUs (AMD EPYC).", "r²SCAN relaxation of the glass in our DFT code, 6 runs (104 atoms): 216 to 1,390 s each on 16 vCPUs (AMD EPYC, Intel Xeon).", "levels of the glass in our DFT code, once with HSE06 and twice with dielectric-dependent PBE0, 6 runs (104 atoms): 281 to 527 s each on 16 vCPUs (AMD EPYC, Intel Xeon).", "melt and quench of the film with PET-MAD, 16 runs (129 atoms): 1,978 to 2,831 s each on 4 vCPUs (AMD EPYC).", "relaxation of the sheet on the film with PET-MAD and D3, 16 runs (165 atoms): 422 to 698 s each on 4 vCPUs (AMD EPYC).", "r²SCAN+rVV10 relaxation of the stack in our DFT code, 15 runs (165 atoms): 76 to 164 s each on 16 vCPUs (AMD EPYC, Intel Xeon).", "r²SCAN+rVV10 relaxation of the stack in our DFT code, with no result as it stopped with an error, 2 runs: 243 to 334 s each on 16 vCPUs (AMD EPYC)."]}